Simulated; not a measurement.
{"formula": "NiCr2TiO6", "space_group": "R3", "property": "band gap", "method": {"name": "HSE06, without phonons or spin–orbit coupling", "program": "dft", "known_error": "In our tests on 44 magnetic insulators of 3d metals, HSE06 missed the measured gap, mostly an edge of absorption, by 0.7 eV on average, and was usually too wide."}, "notes": ["The least direct gap is taken within one spin.", "HSE06's band edges were sought on its k-mesh, at points where the ground state's bands lie at or near their edges, and where its own levels pointed to a narrower gap. So a place that symmetry doesn't fix is usually taken from those bands, and is only rough.", "Excitations within a partly filled d shell can absorb light far below this gap.", "Coordinates of k are in the reciprocal axes of the conventional cell.", "The remaining notes are on the crystal's structure and ground state.", "r²SCAN+U can choose the wrong magnetic order, or give one to a crystal that really has none."], "structure": {"cell": {"a": 5.01, "c": 13.675}, "sites": [["Ni", "3a", 0, 0, 0], ["Cr", "3a", 0, 0, 0.2029], ["Cr", "3a", 0, 0, 0.6997], ["Ti", "3a", 0, 0, 0.4987], ["O", "9b", 0.0013, 0.3136, 0.1072], ["O", "9b", 0.0416, 0.6777, 0.2697]], "relaxed_in": "r²SCAN+U (U = 2.4 eV on Ni, 1 eV on Cr and 1.4 eV on Ti)", "starting_structure": "a calculated one from the Alexandria database"}, "values": {"band_gap_eV": 3.84, "gap_type": "between opposite spins", "valence_top_at": "zone-boundary point k = (0, 0.5, 1)", "conduction_bottom_at": "zone-boundary point k = (0, 0.5, 1)", "least_direct_gap_eV": 3.92, "least_direct_gap_at": "near k = (0.05, 0.33, 1.1)", "sizes_of_the_largest_moments_within_atomic_spheres_μB": {"Cr": 2.49, "Ni": 1.67}}, "ground_state": {"method": "r²SCAN+U", "program": "dft", "energy_above_hull_meV_per_atom": 16, "band_gap_eV": 2.59, "magnetic_order": "ferrimagnetic"}, "notes_on_the_results": {"notes": ["The valence top is in the majority spin, and the conduction bottom in the other."]}, "run_times": {"this_property": ["HSE06 single point with band energies (10 atoms, 4×4×4 k-mesh, bands at 5 k-points, spin-polarised): 36 s on 16 vCPUs (AMD EPYC)."]}}